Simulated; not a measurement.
{"formula": "MgRh3B", "space_group": "Amm2", "property": "relaxed structure and formation energy", "method": {"name": "r²SCAN", "program": "dft", "known_error": "On alloys and other crystals with few anions or none in our tests, it missed measured formation enthalpies by 0.05 eV per atom and volumes by 1.5% on average. Its competing phases and elements may have used any of our builds. Put on one zero, their energies agreed within 0.13 meV per atom in nine of ten, but about one magnetic run in fifty ended in another state."}, "notes": ["A learned potential took the relaxation's first steps, and DFT finished it. No distortion of lower symmetry was looked for, except any that an order of spins or orbitals brings, so the crystal may be unstable against one.", "The hull is built from a list of measured and predicted phases of these elements, in the same method. Most of those were relaxed by a learned potential and then loosely by DFT, which in a few left the potential's cell as it was.", "In our tests the cohesive energies of 22 transition metals missed by 0.4 eV per atom on average, and a compound carries its elements' errors in proportion.", "The states at the Fermi level are averaged over about 0.1 eV.", "A label such as Rh1 counts that element's sites, in the structure's order.", "The formation energy is relative to hcp Mg, fcc Rh and α-rhombohedral B.", "Our list of phases has no other structure of this formula, so none was compared."], "structure": {"cell": {"a": 2.887, "b": 5.599, "c": 8.177}, "sites": [["Mg", "2a", 0, 0, 0], ["Rh", "2a", 0, 0, 0.4646], ["Rh", "4e", 0.5, 0.2428, 0.237], ["B", "2a", 0, 0, 0.7055]], "relaxed_in": "r²SCAN", "before_relaxation": {"source": "a calculated one from the Alexandria database", "space_group": "Amm2", "cell": {"a": 2.912, "b": 5.636, "c": 8.266}, "sites": [["Mg", "2a", 0, 0, 0], ["Rh", "2a", 0, 0, 0.4661], ["Rh", "4e", 0.5, 0.2428, 0.2371], ["B", "2a", 0, 0, 0.7069]]}}, "values": {"formation_energy_eV_per_atom": -0.401, "energy_above_hull_meV_per_atom": 61, "cohesive_energy_eV_per_atom": 5.25, "band_gap_eV": 0.0, "states_at_fermi_level_per_eV_per_atom": 0.7, "unenhanced_sommerfeld_coefficient_mJ_per_K2_per_mol_of_atoms": 1.64, "density_g_per_cm3": 8.64, "volume_Å3_per_atom": 13.22, "magnetic_order": "none", "dimensions_of_bonding": 3, "is_polar": true, "nearest_neighbours_Å": {"Rh–B": 1.97, "Mg–B": 2.41}, "neighbours": {"Mg": "1 B at 2.41 Å, 10 Rh (4 at 2.77, 2 at 2.81 and 4 at 2.96 Å) and 2 Mg at 2.89 Å", "Rh1": "1 B at 1.97 Å, 10 Rh (4 at 2.72, 2 at 2.89 and 4 at 3.02 Å) and 2 Mg at 2.81 Å", "Rh2": "2 B at 2.06 Å (89° apart), 8 Rh at 2.72 to 3.02 Å and 4 Mg (2 at 2.77 and 2 at 2.96 Å)", "B": "5 Rh (1 at 1.97 and 4 at 2.06 Å) and 1 Mg at 2.41 Å [BRh₅Mg octahedron, uneven bonds, angles 83 to 97°]"}, "lowest_mixture_of_other_formulas": [{"formula": "Mg2Rh5B3", "space_group": "P4/mbm", "share_of_atoms": 0.4, "formation_energy_eV_per_atom": -0.557, "structure_is_by_analogy": true}, {"formula": "Mg3Rh5B2", "space_group": "P4/mbm", "share_of_atoms": 0.4, "formation_energy_eV_per_atom": -0.598, "structure_is_from": "the Materials Project"}, {"formula": "Rh", "share_of_atoms": 0.2}], "energy_above_that_mixture_meV_per_atom": 61}, "notes_on_the_results": {"notes": ["No lower state came from starting with parallel or opposed spins. The first, coarse run had moments, which died in the relaxation."]}, "run_times": {"relaxation_and_ground_state": ["The learned potential PET-MAD, first guess at the structure, which DFT may not use (5 atoms): 9 s on 4 vCPUs (AMD EPYC).", "r²SCAN single point, 12 runs: from 8 s (5 atoms, 588 k-points, light settings) to 40 s (10 atoms, 270 k-points, spin-polarised, light settings) on 4 vCPUs (Intel Xeon), summing to 3.6 min.", "r²SCAN single point (10 atoms, 288 k-points, spin-polarised, light settings): 19 s on 16 vCPUs (Intel Xeon).", "r²SCAN relaxation, 2 runs (5 atoms, 600 k-points, spin-polarised, 5 steps): 17 to 22 s each on 16 vCPUs (Intel Xeon).", "r²SCAN single point with band energies (5 atoms, 672 k-points, bands at 480 k-points): 29 s on 4 vCPUs (Intel Xeon).", "Together these used 32 vCPU-minutes."]}}